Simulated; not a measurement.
{"formula": "CuSCN", "space_group": "Pbca", "property": "relaxed structure and ground state", "method": {"name": "revPBE+D3", "program": "dft", "in_general": "The crystal is relaxed with density functional theory in a plane-wave PAW code, using revPBE+D3, with spin. That is revPBE, a GGA functional, with the D3(BJ) correction for dispersion forces. DFT starts from a learned potential's guess (PET-MAD or PET-OMat) where that lies near the starting structure, and from the starting structure too where the guess goes far. A few collinear magnetic orders are tried wherever a moment survives, and the relaxation keeps the starting symmetry unless such an order lowers it. All this is at 0 K, for perfectly ordered crystals, without zero-point energy, spin–orbit coupling or a Hubbard U."}, "structure": {"cell": {"a": 6.475, "b": 10.975, "c": 7.036}, "sites": [["Cu", "8c", 0.1214, 0.1789, 0.1513], ["C", "8c", 0.1408, 0.5828, 0.7923], ["N", "8c", 0.1089, 0.0141, 0.2283], ["S", "8c", 0.1885, 0.7203, 0.8824]], "relaxed_in": "revPBE+D3", "starting_structure": "a calculated one from the Materials Project", "before_relaxation": {"space_group": "Pbca", "cell": {"a": 6.659, "b": 11.005, "c": 7.223}, "sites": [["Cu", "8c", 0.1363, 0.1841, 0.1561], ["C", "8c", 0.1397, 0.5782, 0.7954], ["N", "8c", 0.118, 0.0194, 0.2319], ["S", "8c", 0.1738, 0.7165, 0.8825]]}}, "values": {"volume_Å3_per_atom": 15.62, "density_g_per_cm3": 3.23, "formation_energy_eV_per_atom": 0.269, "band_gap_eV": 2.32, "least_direct_gap_eV": 2.46, "magnetic_order": "none"}, "notes_on_the_results": {"notes": ["Relaxed CuSCN: space group Pbca, 32 atoms in the primitive cell, 15.62 Å³ per atom, 3.23 g/cm³", "Neighbours: Cu has 1 N at 1.89 Å and 3 S (2 at 2.30 and 1 at 2.32 Å) [CuNS₃ tetrahedron, angles 101 to 117°]. C has 1 N at 1.17 Å and 1 S at 1.67 Å (N–C–S 179°). N has 1 C at 1.17 Å and 1 Cu at 1.89 Å (C–N–Cu 166°). S has 1 C at 1.67 Å and 3 Cu (2 at 2.30 and 1 at 2.32 Å). The shortest Cu–Cu distance is 3.52 Å.", "Formation energy: 0.269 eV per atom, from fcc Cu (space group Fm-3m), graphite (space group P6_3/mmc), N₂ molecules and orthorhombic S₈ (space group Fddd).", "Magnetism: no moments survive from a start with parallel spins.", "Band gap (revPBE+D3): 2.32 eV, indirect, from Γ to a point near k = (0, 0.5, 0.42). The least direct gap is 2.46 eV, at Γ. Here k is in the reciprocal axes of the conventional cell."]}, "run_times": {"this_calculation": ["The learned potential PET-MAD, first guess at the structure, which DFT may not use (32 atoms): 11 s on 4 vCPUs (Intel Xeon).", "revPBE+D3 single point, 2 runs (32 atoms): 30 s (24 k-points, spin-polarised) and 35 s (72 k-points) on 4 vCPUs (AMD EPYC).", "revPBE+D3 relaxation (32 atoms, 24 k-points, 8 steps): 14 s on 16 vCPUs (AMD EPYC).", "revPBE+D3 single point with band energies (32 atoms, 24 k-points, bands at 58 k-points): 16 s on 16 vCPUs (Intel Xeon).", "revPBE+D3 single point with band energies, 2 runs (32 atoms, 24 k-points): 35 s (bands at 17 k-points) and 39 s (bands at 18 k-points) on 4 vCPUs (AMD EPYC).", "s-dftd3, D3 dispersion energies at several volumes (32 atoms): 1 s on 4 vCPUs (Intel Xeon).", "Together these used 18 vCPU-minutes."]}}